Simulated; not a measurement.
{"material": "amorphous SiO₂/largely crystalline HfO₂ with an oxide layer of 50% Nb and 50% Sc, at 10.9×10¹⁴ cations/cm²", "family": "thinner and thicker dipole layers between amorphous silica and largely crystalline hafnia", "design": {"dopant": "Nb", "codopant": "Sc", "share": 50, "cations": 12}, "added_cations_1e14_per_cm2": {"Nb": 5.44, "Sc": 5.44}, "method": "Learned potentials made this structure. NEP89 quenched the two films, and PET-MAD relaxed them, and then, with every mass set to 25 u, melted the middle of the stack at 5000 K, held it at 3200 K for 4.5 ps, cooled it to 1400 K in 9 ps and then to 100 K, and relaxed it. r²SCAN at 500 eV (PAW, Γ point, dipole correction) then relaxed it for up to 12 steps, towards 0.12 eV/Å. Atoms tagged 0 stayed where the potentials put them, and those tagged 2 moved as one body. The undoped stacks' and crystalline oxides' values were calculated beforehand in the DFT code, with the same PAW files. A threshold shift is the vacuum step of a blank, which is the same stack with a layer of HfO₂, less this stack's. The blank's layer has as many cations as this one. What HSE06 adds to the blank is taken from a blank with eight. No cell was tested for whether bonds still join the silica to the hafnia.", "check_against_measurements": "At this dose the method failed its check. With La, Al and Y, mean shifts from the blank were 0.37 V off, where predicting no shift gives 0.29, though the three came out in the measured order. From the stack with no layer, which wasn't the check's zero, they were 0.20 V off. The measured values were interpolated or scaled from other doses, and the other elements and quantities are unchecked at this one. No measured shift was compared for Nb. Measured with Sc alone, in other stacks: −0.05 V for a whole film of its oxide, with fixed charge taken out (Adachi et al., ECS Transactions 11(4), 157, 2007).", "limits": "There is no silicon channel, gate metal or fixed charge, and the layer was put at the interface by hand. The potentials have no explicit long-range electrostatics. PET-MAD's energies favour large dipoles more than r²SCAN's do, so it probably exaggerates differences between layers. The slab's free faces can set its gap. The melt's height is fixed by an assumed volume for each oxide, which the added thickness mostly repeats.", "note": "This is one small glass. Its step scatters from glass to glass by 0.6 to 1.2 V, depending on the layer, so only the mean of many is a prediction. A state's shares are as the DFT code divides it among the atoms, and another division would give other shares.", "zero_of_the_shifts": "The blank only adds HfO₂ to HfO₂, which should shift nothing, yet its vacuum step lies 0.41 ± 0.05 V from that of the stack with no layer, for an unknown cause. So the zero of these shifts is unsure by about that much, and those from the blank were mostly more negative than the measured ones. This layer's mean shift is negative from the blank and positive from the stack with no layer, so the calculation doesn't show which way it moves a threshold.", "threshold_shift_of_all_cells_V": {"mean": -0.199, "standard_error": 0.065, "cells": 128, "mean_from_the_stack_with_no_layer": 0.211}, "r2SCAN": {"vacuum_step_hafnia_less_silica_eV": -1.069, "slab_gap_eV": 3.116, "highest_filled_state_shares": {"O": 0.96, "Si": 0.0, "Hf": 0.04, "Nb": 0.0, "Sc": 0.0}, "lowest_empty_state_shares": {"O": 0.31, "Si": 0.0, "Hf": 0.04, "Nb": 0.6, "Sc": 0.05}, "threshold_shift_V": 0.021, "largest_force_left_eV_per_angstrom": 0.108, "dopants": {"Nb": {"effective_coordination_number": 4.73, "oxygen_bond_angstrom": 1.928, "share_of_its_oxygens_on_Si": 0.08, "share_of_its_oxygens_on_Hf": 0.62}, "Sc": {"effective_coordination_number": 4.57, "oxygen_bond_angstrom": 2.07, "share_of_its_oxygens_on_Si": 0.22, "share_of_its_oxygens_on_Hf": 0.74}}, "Si_O_Si_bridges": 44, "oxygens_on_one_Si": 8, "O_O_bonds": 0}, "structure_from_the_learned_potentials": {"cell_angstrom": [10.5, 10.5, 31.0], "elements": "O O Si O O Si O O O O Si Si O Si O O Si Si Si O Si O O O Si Si O O O O Si Si O O O O Si O O O O O Si O Si Si O Si O O O O Si O O O O O O O O Si O Si Si Si O O Si O O O O O Hf O O O O O O Hf Hf Hf Hf O Hf Hf O O O O O O O Hf O Hf O O O O O O Hf O Hf Hf O O Hf O Hf O O O O O Hf Hf Hf O O Hf O O O Hf O O O Hf Hf O O Hf O O O O Hf Hf O O O O O Nb O Nb Sc O O O O O O Sc Sc O O O O O Nb O O O O Nb O Sc O Sc Nb Nb Sc O O O", "tags": "100111001101111001110010100101000110100000010100001100010110011111110101211221212111122111112222212112211222112221221111111122221112212212112222111111111111111111111111111111111111", "positions_angstrom": [[0.839, 7.401, 12.629], [4.109, 6.675, 7.615], [1.584, 4.051, 8.138], [9.352, 9.283, 12.28], [6.185, 5.887, 11.801], [1.476, 3.028, 10.701], [2.352, 7.379, 5.861], [8.678, 5.124, 7.755], [2.574, 2.047, 10.066], [8.682, 3.341, 9.804], [1.629, 8.667, 6.582], [6.421, 5.965, 13.435], [3.1, 8.649, 13.186], [1.94, 8.695, 9.78], [6.832, 9.78, 12.469], [1.655, 8.47, 8.208], [7.398, 9.168, 8.671], [2.471, 7.408, 12.352], [8.14, 10.119, 11.595], [5.818, 4.721, 14.268], [3.836, 0.393, 6.44], [2.869, 3.189, 7.67], [3.074, 5.981, 12.885], [0.127, 3.354, 7.974], [3.242, 4.564, 12.096], [7.943, 5.652, 6.391], [7.91, 9.407, 5.571], [0.457, 8.843, 10.396], [6.96, 10.434, 7.751], [2.654, 7.557, 10.731], [5.672, 6.67, 8.034], [6.789, 10.482, 6.13], [5.194, 10.15, 5.89], [2.865, 9.983, 10.019], [1.272, 9.817, 17.972], [5.534, 3.272, 6.796], [10.194, 8.07, 11.594], [0.074, 8.82, 6.094], [6.182, 8.06, 8.73], [6.534, 6.389, 6.703], [7.602, 4.289, 5.518], [2.514, 9.981, 6.188], [3.943, 3.288, 6.44], [4.818, 1.195, 10.65], [9.007, 8.393, 6.297], [6.31, 0.199, 13.68], [3.984, 0.674, 8.045], [2.973, 6.073, 6.609], [8.116, 2.613, 7.421], [3.692, 1.853, 5.686], [0.178, 2.123, 10.892], [1.5, 4.319, 9.719], [9.042, 3.619, 8.269], [3.614, 4.779, 5.786], [7.008, 1.477, 5.486], [3.98, 4.966, 10.695], [8.846, 6.849, 5.744], [4.058, 3.236, 12.541], [4.039, 4.104, 19.577], [8.65, 8.45, 7.895], [5.913, 5.393, 9.002], [3.588, 0.862, 9.629], [8.357, 1.222, 11.538], [9.14, 2.591, 11.17], [5.196, 2.347, 11.764], [5.614, 4.962, 10.571], [9.359, 6.754, 11.271], [6.089, 3.427, 10.918], [7.038, 2.917, 6.255], [7.872, 9.599, 10.109], [1.665, 5.462, 7.36], [5.796, 1.583, 13.047], [0.479, 5.942, 25.508], [4.012, 8.146, 16.372], [1.503, 7.714, 21.662], [8.119, 7.683, 23.499], [5.399, 0.688, 23.694], [4.886, 7.495, 18.885], [8.163, 2.431, 25.454], [4.377, 9.43, 21.829], [0.474, 2.442, 25.513], [7.563, 0.2, 18.955], [0.105, 5.939, 19.29], [2.916, 8.314, 18.262], [4.85, 7.689, 20.909], [0.472, 9.445, 25.514], [6.871, 4.183, 25.081], [8.436, 7.753, 21.053], [9.367, 9.432, 21.933], [9.712, 0.616, 19.528], [1.392, 5.633, 21.016], [6.61, 6.786, 20.83], [8.119, 4.18, 23.496], [8.163, 9.428, 25.46], [5.398, 4.188, 23.691], [1.621, 7.693, 25.085], [0.148, 0.69, 23.697], [1.016, 1.171, 18.543], [2.869, 7.699, 23.498], [1.553, 1.47, 20.458], [5.0, 2.538, 16.988], [8.119, 0.68, 23.501], [5.398, 7.691, 23.693], [3.352, 0.335, 16.038], [8.48, 3.368, 18.138], [0.146, 7.692, 23.698], [4.283, 2.438, 23.98], [6.87, 7.683, 25.084], [3.581, 10.097, 18.826], [6.679, 4.327, 18.502], [1.619, 0.693, 25.088], [8.168, 5.927, 25.454], [9.534, 2.437, 23.983], [8.604, 6.668, 19.182], [5.722, 2.436, 25.508], [2.914, 9.444, 25.459], [4.15, 2.412, 21.636], [1.522, 9.736, 21.689], [8.512, 4.014, 21.405], [8.622, 5.857, 15.722], [5.663, 2.965, 20.07], [7.698, 2.266, 19.73], [6.941, 6.55, 16.664], [10.403, 0.565, 21.393], [2.87, 4.191, 23.495], [2.92, 5.943, 25.449], [2.917, 2.446, 25.457], [9.536, 5.937, 23.982], [9.594, 4.164, 19.664], [0.975, 7.361, 17.924], [6.589, 4.004, 21.37], [9.532, 9.44, 23.986], [6.868, 0.683, 25.086], [7.28, 9.241, 20.207], [5.726, 5.936, 25.505], [4.286, 5.94, 23.977], [9.173, 5.879, 21.866], [0.148, 4.188, 23.697], [2.803, 7.808, 20.185], [8.831, 9.265, 17.898], [1.624, 4.19, 25.083], [4.282, 9.44, 23.984], [5.721, 9.436, 25.512], [2.869, 0.697, 23.502], [10.228, 2.493, 14.774], [5.962, 7.341, 14.143], [2.789, 2.041, 18.092], [4.584, 0.742, 17.557], [7.628, 0.658, 14.568], [0.437, 3.853, 15.928], [5.889, 4.2, 16.15], [8.072, 5.922, 13.739], [1.731, 3.91, 12.071], [10.466, 7.704, 20.434], [10.395, 2.451, 17.352], [1.546, 8.76, 15.564], [10.084, 10.43, 15.875], [3.212, 0.524, 21.342], [6.005, 8.244, 15.853], [4.343, 5.169, 16.999], [9.465, 7.636, 15.764], [5.312, 9.859, 14.612], [1.699, 4.789, 18.428], [9.103, 3.674, 12.329], [8.997, 1.33, 15.641], [2.226, 3.742, 15.932], [6.06, 10.082, 17.283], [8.046, 1.481, 17.277], [9.604, 2.386, 21.916], [10.314, 8.733, 17.001], [7.956, 3.837, 16.112], [9.769, 5.426, 12.684], [5.559, 1.076, 19.308], [2.982, 4.446, 21.356], [3.195, 3.968, 17.788], [3.177, 9.238, 15.038], [6.656, 6.352, 18.757], [9.863, 5.034, 17.238], [4.073, 6.042, 21.84], [10.412, 5.174, 14.686]]}, "structure_after_r2SCAN": {"cell_angstrom": [10.5, 10.5, 31.0], "elements": "O O Si O O Si O O O O Si Si O Si O O Si Si Si O Si O O O Si Si O O O O Si Si O O O O Si O O O O O Si O Si Si O Si O O O O Si O O O O O O O O Si O Si Si Si O O Si O O O O O Hf O O O O O O Hf Hf Hf Hf O Hf Hf O O O O O O O Hf O Hf O O O O O O Hf O Hf Hf O O Hf O Hf O O O O O Hf Hf Hf O O Hf O O O Hf O O O Hf Hf O O Hf O O O O Hf Hf O O O O O Nb O Nb Sc O O O O O O Sc Sc O O O O O Nb O O O O Nb O Sc O Sc Nb Nb Sc O O O", "tags": "100111001101111001110010100101000110100000010100001100010110011111110101211221212111122111112222212112211222112221221111111122221112212212112222111111111111111111111111111111111111", "positions_angstrom": [[0.897, 7.47, 12.641], [4.109, 6.675, 7.615], [1.584, 4.051, 8.138], [9.383, 9.307, 12.27], [6.259, 5.939, 11.738], [1.492, 3.034, 10.704], [2.352, 7.379, 5.861], [8.678, 5.124, 7.755], [2.579, 2.037, 10.078], [8.687, 3.366, 9.804], [1.629, 8.667, 6.582], [6.516, 5.995, 13.364], [3.216, 8.66, 13.114], [1.959, 8.695, 9.774], [6.878, 9.822, 12.47], [1.655, 8.47, 8.208], [7.398, 9.168, 8.671], [2.517, 7.428, 12.331], [8.174, 10.136, 11.579], [5.908, 4.738, 14.168], [3.836, 0.393, 6.44], [2.869, 3.189, 7.67], [3.08, 5.995, 12.896], [0.127, 3.354, 7.974], [3.248, 4.584, 12.1], [7.943, 5.652, 6.391], [7.91, 9.407, 5.571], [0.49, 8.877, 10.403], [6.96, 10.434, 7.751], [2.664, 7.534, 10.703], [5.672, 6.67, 8.034], [6.789, 10.482, 6.13], [5.194, 10.15, 5.89], [2.898, 9.972, 10.024], [1.358, 9.883, 17.878], [5.534, 3.272, 6.796], [10.24, 8.098, 11.602], [0.074, 8.82, 6.094], [6.182, 8.06, 8.73], [6.534, 6.389, 6.703], [7.602, 4.289, 5.518], [2.514, 9.981, 6.188], [3.943, 3.288, 6.44], [4.837, 1.211, 10.63], [9.007, 8.393, 6.297], [6.375, 0.26, 13.67], [3.984, 0.674, 8.045], [2.973, 6.073, 6.609], [8.116, 2.613, 7.421], [3.692, 1.853, 5.686], [0.187, 2.142, 10.883], [1.524, 4.319, 9.716], [9.042, 3.619, 8.269], [3.614, 4.779, 5.786], [7.008, 1.477, 5.486], [4.003, 5.006, 10.718], [8.846, 6.849, 5.744], [4.032, 3.227, 12.511], [4.03, 4.156, 19.406], [8.65, 8.45, 7.895], [5.913, 5.393, 9.002], [3.6, 0.858, 9.631], [8.375, 1.238, 11.498], [9.151, 2.612, 11.161], [5.197, 2.364, 11.747], [5.633, 4.986, 10.568], [9.45, 6.754, 11.273], [6.092, 3.452, 10.924], [7.038, 2.917, 6.255], [7.89, 9.593, 10.104], [1.665, 5.462, 7.36], [5.793, 1.614, 13.032], [0.538, 5.884, 25.369], [3.954, 8.167, 16.247], [1.5, 7.699, 21.524], [8.178, 7.626, 23.36], [5.458, 0.63, 23.555], [4.932, 7.528, 18.75], [8.223, 2.374, 25.314], [4.45, 9.39, 21.69], [0.533, 2.384, 25.374], [7.673, 0.251, 18.874], [0.153, 5.959, 19.084], [2.947, 8.376, 18.178], [4.853, 7.639, 20.792], [0.531, 9.387, 25.375], [6.93, 4.125, 24.942], [8.502, 7.733, 20.933], [9.52, 9.367, 21.803], [9.773, 0.667, 19.429], [1.48, 5.605, 20.748], [6.651, 6.852, 20.7], [8.178, 4.123, 23.356], [8.222, 9.371, 25.32], [5.457, 4.13, 23.552], [1.68, 7.636, 24.946], [0.208, 0.632, 23.558], [1.062, 1.242, 18.423], [2.928, 7.641, 23.359], [1.622, 1.478, 20.34], [5.04, 2.596, 16.913], [8.178, 0.622, 23.362], [5.457, 7.633, 23.554], [3.452, 0.388, 15.997], [8.542, 3.432, 18.056], [0.206, 7.635, 23.559], [4.342, 2.381, 23.841], [6.929, 7.626, 24.945], [3.668, 10.145, 18.835], [6.717, 4.358, 18.323], [1.678, 0.635, 24.949], [8.227, 5.87, 25.315], [9.594, 2.38, 23.843], [8.64, 6.663, 19.08], [5.781, 2.378, 25.369], [2.974, 9.386, 25.319], [4.241, 2.406, 21.468], [1.639, 9.705, 21.514], [8.576, 3.973, 21.267], [8.713, 5.945, 15.641], [5.709, 3.053, 19.956], [7.78, 2.382, 19.701], [6.998, 6.556, 16.561], [10.508, 0.544, 21.276], [2.929, 4.133, 23.356], [2.979, 5.885, 25.31], [2.976, 2.388, 25.318], [9.596, 5.879, 23.843], [9.701, 4.185, 19.56], [1.044, 7.436, 17.734], [6.643, 4.169, 21.176], [9.592, 9.382, 23.846], [6.927, 0.625, 24.946], [7.441, 9.299, 20.113], [5.785, 5.879, 25.366], [4.346, 5.882, 23.837], [9.261, 5.845, 21.735], [0.208, 4.13, 23.558], [2.83, 7.779, 20.055], [8.918, 9.329, 17.785], [1.683, 4.133, 24.944], [4.341, 9.382, 23.844], [5.78, 9.378, 25.372], [2.928, 0.639, 23.362], [10.375, 2.676, 14.772], [6.042, 7.365, 14.071], [2.855, 2.053, 17.996], [4.656, 0.763, 17.514], [7.694, 0.796, 14.509], [0.642, 4.0, 15.956], [6.011, 4.21, 16.049], [8.162, 5.943, 13.669], [1.726, 3.947, 12.061], [10.525, 7.69, 20.25], [10.44, 2.561, 17.277], [1.522, 8.959, 15.352], [10.107, 10.646, 15.876], [3.318, 0.476, 21.127], [5.993, 8.236, 15.79], [4.435, 5.2, 16.83], [9.478, 7.752, 15.625], [5.378, 9.903, 14.587], [1.648, 4.722, 17.94], [9.117, 3.684, 12.327], [9.04, 1.579, 15.561], [2.407, 3.675, 15.711], [6.086, 10.069, 17.209], [8.091, 1.551, 17.228], [9.68, 2.342, 21.79], [10.378, 8.863, 16.821], [8.077, 3.793, 15.964], [9.881, 5.412, 12.662], [5.688, 1.153, 19.195], [3.0, 4.398, 21.225], [3.322, 3.953, 17.569], [3.208, 9.334, 14.937], [6.698, 6.38, 18.642], [9.81, 5.148, 17.187], [4.119, 5.97, 21.704], [10.555, 5.289, 14.687]]}, "run_times": ["melt and quench of 2 cells with the learned potential PET-MAD, 64 runs (180 atoms): 2,268 to 5,567 s each on 4 vCPUs (AMD EPYC, Intel Xeon).", "r²SCAN relaxation, 128 runs (180 atoms): 93 to 1,139 s each on 16 vCPUs (AMD EPYC, Intel Xeon).", "HSE06 single point, 4 runs (180 atoms): 490 to 1,133 s each on 16 vCPUs (AMD EPYC, Intel Xeon)."]}